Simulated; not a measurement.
{"formula": "Cs3Na3PbBr8", "space_group": "R-3m", "property": "effective masses", "method": {"name": "r²SCAN+rVV10 without spin–orbit coupling or phonons, as the bare bands' conductivity masses, averaged over each edge's carriers at 300 K", "program": "The DFT code and BoltzTraP2 26.3.1", "known_error": "Without spin–orbit coupling, masses in compounds of Tl, Pb, Bi, Po or At can be far off, and in our tests on two lead chalcogenides were about four times the measured ones or more."}, "notes": ["A carrier's mass is the harmonic mean over directions.", "The distance to the next band is the least at one k-point, among the states within 0.1 eV of the edge.", "Spin–orbit coupling on its heavy atoms can change the masses markedly.", "Coordinates of k are in the reciprocal axes of the conventional cell.", "The remaining notes are on the crystal's structure and ground state.", "Without spin–orbit coupling, the gap in r²SCAN+rVV10 of a halide of Tl or Pb is typically about 10% too narrow.", "With spin–orbit coupling a gap in r²SCAN+rVV10 is usually too narrow, so it needn't be nearer the real one than the gap without."], "structure": {"cell": {"a": 8.78, "c": 24.627}, "sites": [["Cs", "9d", 0.5, 0, 0.5], ["Na", "9e", 0.5, 0, 0], ["Pb", "3a", 0, 0, 0], ["Br", "6c", 0, 0, 0.2679], ["Br", "18h", 0.1684, 0.8316, 0.0665]], "relaxed_in": "r²SCAN+rVV10", "starting_structure": "a calculated one from the Alexandria database"}, "values": {"electron_mass_mₑ": 0.79, "electron_masses_by_direction_mₑ": {"in the ab plane": 0.59, "along c": 2.5}, "electron_density_of_states_mass_mₑ": 0.92, "effective_density_of_conduction_states_at_300_K_per_cm3": 2.2e+19, "conduction_bottom_at": "zone-boundary point k = (0, 0, 1.5)", "distance_to_the_next_conduction_band_eV": 0.44, "hole_mass_mₑ": 2.9, "hole_masses_by_direction_mₑ": {"in the ab plane": 2.1, "along c": 15}, "hole_density_of_states_mass_mₑ": 7.7, "effective_density_of_valence_states_at_300_K_per_cm3": 5.4e+20, "valence_top_at": "near k = (0.35, 0.35, 0)", "distance_to_the_next_valence_band_eV": 0.63}, "ground_state": {"method": "r²SCAN+rVV10", "program": "dft", "energy_above_hull_meV_per_atom": 54, "magnetic_order": "none"}, "run_times": {"this_property": ["r²SCAN+rVV10 single point with band energies, 5 runs (15 atoms, 25 k-points): from 4 s (bands at 17 k-points) to 40 s (bands at 320 k-points) on 16 vCPUs, summing to 2.2 min.", "r²SCAN+rVV10 single point with band energies (15 atoms, 25 k-points, bands at 1 k-point): 8 s on 4 vCPUs (Intel Xeon).", "BoltzTraP2, band interpolation and Boltzmann transport (15 atoms, 3 bands, 346 irreducible k-points): 2 s on 4 vCPUs (Intel Xeon).", "Together these used 36 vCPU-minutes."]}}